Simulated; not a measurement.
{"reaction": "[Ru(C₁₀H₁₂N₂O₈)(H₂O)]⁻ + e⁻ ⇌ [Ru(C₁₀H₁₂N₂O₈)(H₂O)]²⁻", "what": "Reduction of Ru(III) with 1 × ethylenediaminetetraacetate, at a net charge of −1, to Ru(II), with no proton", "ligand": {"name": "ethylenediaminetetraacetate", "as_a_neutral_molecule": "C₁₀H₁₆N₂O₈", "SMILES_without_its_movable_protons,_and_with_its_donors_numbered": "[O-:3]C(=[O:7])C[N:1](CC([O-:4])=[O:8])CC[N:2](CC([O-:5])=[O:9])CC([O-:6])=[O:10]"}, "about": "An equilibrium in water at 25 °C and infinite dilution, of the sort that decides what wet etches, cleans and polishes dissolve and keep in solution. A complex here has one central atom, and is given in its lowest form found, with whatever number of bound waters that has. Ions and ligands are crossed to fill series, so many of these species would really precipitate, polymerise or react further, or form too slowly to be seen, and none of that is considered.", "series": ["Reduction of M(III) with 1 × ethylenediaminetetraacetate, at a net charge of −1, to M(II), with no proton", "Reduction of Ru(III) with 1 × L, at a net charge of −1, to Ru(II), with no proton", "Reduction of Ru(III) with n × ethylenediaminetetraacetate, at a net charge of +3 − 4n, to Ru(II), with no proton", "Reduction of Ru(III) with 1 × ethylenediaminetetraacetate, at a net charge of q, to Ru(II), with no proton"], "method": {"solvent": "There are two models of the water, both inside a continuum. The fuller one gives each solute 12 explicit outer waters, beyond any that are bound to its centre. The other has no outer waters. The continuum has no hydrogen bonds, and hydrates small or highly charged ions too weakly, so without outer waters a reaction that neutralises charge is often too favourable by many powers of ten.", "structures": "The learned potential OrbMol-v2, with a cheap continuum and corrections from DFT, searched the number of bound waters, the donors, the protons' places, the shape and the conformation. The lowest forms were then relaxed in B3LYP-D4 by PySCF, in C-PCM water with SMD's radii, with def2-SVP on H to F, def2-TZVP on heavier atoms (less the main groups' f functions), and diffuse functions on N, chalcogens and halogens. They were ranked by their free energy in ωB97M-V, the main method, less 8 kJ/mol for each bound water, which is our estimate of its gain from outer waters. The lowest was given outer waters, as were any close second and any likely form with one or two more bound waters, which may last only among outer ones. The lowest of those was then taken, by that method and the potential's vibrations, or by DFT's own where those were in doubt. It's used in every method. The model with no outer waters uses the form from which that cluster was begun, which needn't be its own lowest. Except under its clusters, a species is described below as it is with no outer waters.", "outer_waters": "The learned potential searched about 250 arrangements of the outer waters on that form, and B3LYP-D4 relaxed the whole of the likeliest cluster in which the solute keeps its protons and ligands. Its vibrations are from one-sided differences of DFT's forces, less the potential's estimate of their anharmonic error. A solute X has the chemical potential of X(H₂O)₁₂, less that of (H₂O)₁₂ at a twelfth of the liquid's concentration. One minimum so stands for the liquid's many arrangements. Bound waters may come off as it relaxes, which leaves more than 12 outer ones, and those further ones are subtracted at water's own chemical potential. The solute's conformation isn't searched again among the waters, so it may keep an inner hydrogen bond that they would really open. A free ligand, or an ion with only water's ligands, usually has the mean of two or three independent searches. Any CCSD(T) value with outer waters is ωB97M-V's, plus what CCSD(T) changes in the reaction without them, in which each proton is for this counted as H₃O⁺ less H₂O. There is none if a species has another form among the waters.", "free_energies": "All methods share the terms for nuclear motion: a rigid rotor with B3LYP-D4's unscaled harmonic vibrations, from differences of its forces, with Grimme's free-rotor entropy for modes under about 100 cm⁻¹. Small imaginary wavenumbers, which waters' nearly free turns often give, count as real. The terms include the spin's multiplicity and the symmetry number, which for a complex and its clusters is that of its donors on the nearest ideal polyhedron, halved if it's chiral and its ligand isn't. A linear complex has the whole molecule's, if that is larger. Other forms, conformers and orbital degeneracy aren't counted. Solutes are at 1 mol/L, and water is the pure liquid.", "stand_ins": "So it searched again, with a closed-shell element standing in for the centre, for the forms and outer waters of [Ru(C₁₀H₁₂N₂O₈)(H₂O)]⁻, and for the forms and outer waters of [Ru(C₁₀H₁₂N₂O₈)(H₂O)]²⁻. DFT relaxed both results with the real element, and the second was taken if it was clearly lower or a new form.", "energies": "Final energies are single points by PySCF, in the def2-TZVPD basis with density fitting, in SMD's continuum of water at 25 °C, with SMD18's radii for Br and I and at least 2 Å for each metal. Elements past Kr have def2's scalar-relativistic core potentials, and there is no other relativity, no spin–orbit coupling and no counterpoise correction. The second continuum is C-PCM, with 1.2 times the van der Waals radii (1.32 Å for H, and at least 2.4 Å for metals) and no surface tensions. The values in a vacuum are on the same structures. There most ions with two or more negative charges don't bind their last electrons, which only the basis holds in. Open shells are unrestricted. Several fillings of the centre's open shell were tried where its levels lie close.", "water": "With outer waters, a water molecule's chemical potential is the step from (H₂O)₁₂ to (H₂O)₁₃, by the means of about 16 searches of each. Without them, it's that of one molecule in the continuum, at 55.34 mol/L.", "protons": "With outer waters, the proton's chemical potential is calculated, as the step from (H₂O)₁₂ to H⁺(H₂O)₁₂. Without them it isn't calculated: its hydration free energy is −1112.5 kJ/mol, which Tissandier and colleagues derived from measurements (as given by Kelly, Cramer and Truhlar, J. Phys. Chem. B 111, 408).", "electrons": "The electron is at the standard hydrogen electrode, with H₂ gas at 1 bar calculated in the same method.", "properties": "Charges, spins and Wiberg's bond orders are of ωB97M-V's orbitals in SMD, in intrinsic atomic orbitals that are built on the free atoms' Hartree–Fock orbitals. The frontier levels are that calculation's too, where the lowest empty one is often a diffuse state, and the dipole is about the centre of mass.", "tests": "Of 464 species that were searched again with twice the starts, 13 came out over 14 kJ/mol lower with outer waters, which is 2.5 powers of ten in a constant, and 13 as much higher. The largest fall was 25 kJ/mol. Of 925 searches of outer waters on ions that had several, 1 ended over 25 kJ/mol above their middle one, or the lower of two. Such a stray is left out, but wouldn't be noticed in a complex with a ligand, which nearly always has only one. In 189 reactions with no outer waters, ωB97M-V/def2-QZVPPD was 2.9 kJ/mol from the main method on average (4.2% of their free energies' mean size). In 189 reactions with no outer waters, ωB97M-V by Psi4 was 0.9 kJ/mol from the main method on average (1.3% of their free energies' mean size).", "runs": "The runs below include those on rival forms, whose warnings needn't apply to the forms that are used."}, "doubts": ["Some of these results are doubtful; see the notes after them."], "results": [{"model": "with 12 outer waters", "equation": "[Ru(C₁₀H₁₂N₂O₈)(H₂O)]⁻ + e⁻ ⇌ [Ru(C₁₀H₁₂N₂O₈)(H₂O)]²⁻", "known_error": "Against 76 potentials that were measured, or follow from measured constants, ωB97M-V's values with 12 outer waters were 0.20 V off on average (34% of their mean size), with a mean error of +0.12. The other methods' average misses were: PBE0-D3(BJ) 0.19, r²SCAN-D4 0.31, CCSD(T) 0.08 (on 12). Between like-charged cases that differ only in the ion or the ligand, the 104 changes were off by 35% of their measured mean size, and 96% of the 83 of 0.2 V or more had the right sign. Within one oxidation state, the 46 changes were off by 14% of their measured mean size, and 100% of the 35 of 0.2 V or more had the right sign. The check of ωB97M-V, whose marks were 0.3 V, 50% and 85%, was passed. For the 4 with this case's charges, the mean error was +0.44. For the 5 with this ion, the mean error was +0.05, with a standard deviation of 0.07. For the 2 with this ligand, the mean error was +0.21.", "scatter": "Independent searches of one solute's outer waters scatter by about 6 kJ/mol, which here is a standard deviation of about 0.08 in the value.", "standard potential against the hydrogen electrode, in V": {"ωB97M-V": 0.11, "PBE0-D3(BJ)": -0.05, "r²SCAN-D4": -0.27}, "agreement": "The 3 methods differ in sign, and span 0.38, or 345% of ωB97M-V's value. They share the structures and the model of the water, whose errors aren't in that spread."}, {"model": "with no outer waters", "equation": "[Ru(C₁₀H₁₂N₂O₈)(H₂O)]⁻ + e⁻ ⇌ [Ru(C₁₀H₁₂N₂O₈)(H₂O)]²⁻", "known_error": "Against 76 potentials that were measured, or follow from measured constants, ωB97M-V's values with no outer waters were 0.47 V off on average (83% of their mean size), with a mean error of +0.43. The other methods' average misses were: PBE0-D3(BJ) 0.36, r²SCAN-D4 0.27, LC-ωPBE-D3(BJ) 0.44, CCSD(T) 0.29 (on 12). Between like-charged cases that differ only in the ion or the ligand, the 104 changes were off by 29% of their measured mean size, and 99% of the 83 of 0.2 V or more had the right sign. Within one oxidation state, the 46 changes were off by 18% of their measured mean size, and 100% of the 35 of 0.2 V or more had the right sign. The check of ωB97M-V, whose marks were 0.3 V, 50% and 85%, was missed. For the 4 with this case's charges, the mean error was +0.18. For the 5 with this ion, the mean error was +0.47, with a standard deviation of 0.24. For the 2 with this ligand, the mean error was +0.11.", "standard potential against the hydrogen electrode, in V": {"ωB97M-V": -0.1, "PBE0-D3(BJ)": -0.49, "r²SCAN-D4": -0.68, "LC-ωPBE-D3(BJ)": -0.45}, "agreement": "The 4 methods agree in sign, and span 0.58, or 580% of ωB97M-V's value. They share the structures and the model of the water, whose errors aren't in that spread.", "in_another_continuum": {"ωB97M-V in C-PCM": -0.19}}], "free_energy's_parts_kJ_per_mol, with H₂ as the reductant": {"ωB97M-V energy in a vacuum": 1562.0, "ωB97M-V SMD solvation": -421.1, "the protons' cited hydration": -1112.5, "B3LYP-D4 nuclear motion, with spin and symmetry": -19.0, "total with no outer waters": 9.4, "ωB97M-V change to the model with outer waters": -19.7, "total with 12 outer waters": -10.4}, "species": [{"species": "[Ru(C₁₀H₁₂N₂O₈)(H₂O)]⁻", "spin": "doublet", "spins_tried": ["doublet"], "ωB97M-V_⟨S²⟩": 0.753, "coordination_number": 6, "shape": "octahedral", "opposite_each_other": ["H₂O and amine N of C₁₀H₁₂N₂O₈", "amine N of C₁₀H₁₂N₂O₈ and carboxyl O of C₁₀H₁₂N₂O₈", "carboxyl O of C₁₀H₁₂N₂O₈ and carboxyl O of C₁₀H₁₂N₂O₈"], "bonds_to_the_centre": [{"donor": "carboxyl O of C₁₀H₁₂N₂O₈", "B3LYP-D4_lengths_Å": [1.998, 2.029, 2.049], "ωB97M-V_bond_orders": [0.47, 0.44, 0.39]}, {"donor": "amine N of C₁₀H₁₂N₂O₈", "B3LYP-D4_lengths_Å": [2.064, 2.156], "ωB97M-V_bond_orders": [0.44, 0.39]}, {"donor": "H₂O", "B3LYP-D4_lengths_Å": [2.139], "ωB97M-V_bond_orders": [0.29]}], "ωB97M-V_charges_e": {"Ru": 1.23, "C₁₀H₁₂N₂O₈": -2.3, "H₂O": 0.07}, "ωB97M-V_spin_on_the_centre": 0.92, "most_positive_proton": {"on": "O", "ωB97M-V_charge_e": 0.421, "B3LYP-D4_bond_length_Å": 0.97}, "ωB97M-V_levels_eV": {"highest filled": -8.968, "lowest empty": -0.774}, "ωB97M-V_dipole_D": 15.97, "ωB97M-V_SMD_solvation_energy_kJ_per_mol": -341.0, "B3LYP-D4_zero_point_energy_kJ_per_mol": 697.4, "symmetry_number": 0.5, "searched": {"relaxations by the learned potential": 2556, "constitutions ranked by DFT": 103, "forms that DFT began to relax": 26}, "other_forms": [{"form": "[Ru(C₁₀H₁₂N₂O₈)]⁻", "spin": "doublet", "shape": "octahedral", "donors": {"carboxyl O of C₁₀H₁₂N₂O₈": 4, "amine N of C₁₀H₁₂N₂O₈": 2}, "free_energy_above_it_with_no_outer_waters_kJ_per_mol": {"ωB97M-V": -17.7, "PBE0-D3(BJ)": -14.4, "r²SCAN-D4": -14.8, "LC-ωPBE-D3(BJ)": -18.5}}, {"form": "[Ru(C₁₀H₁₂N₂O₈)(H₂O)₂]⁻", "spin": "doublet", "shape": "octahedral", "donors": {"carboxyl O of C₁₀H₁₂N₂O₈": 2, "amine N of C₁₀H₁₂N₂O₈": 2, "H₂O": 2}, "free_energy_above_it_with_no_outer_waters_kJ_per_mol": {"ωB97M-V": 32.7, "PBE0-D3(BJ)": 32.8, "r²SCAN-D4": 31.3, "LC-ωPBE-D3(BJ)": 35.2}}], "B3LYP-D4_harmonic_wavenumbers_cm⁻¹": "34 48 52 72 80 117 129 142 159 180 198 199 202 240 252 276 302 310 321 346 362 374 386 393 413 432 445 462 478 499 526 546 560 567 586 619 633 674 715 746 750 754 769 835 885 926 928 931 946 964 969 981 996 1007 1043 1060 1077 1094 1102 1114 1174 1236 1268 1286 1295 1301 1311 1324 1332 1346 1349 1356 1364 1383 1392 1402 1416 1425 1431 1443 1451 1472 1478 1587 1609 1652 1673 1687 2818 3062 3073 3082 3083 3086 3091 3130 3140 3145 3149 3150 3154 3787", "B3LYP-D4_atoms_Å": "Ru 0.000 0.000 0.000; O 2.105 -3.023 3.384; C 1.467 -2.091 2.847; O 0.278 -1.769 3.144; C 2.249 -1.354 1.748; N 1.774 -0.034 1.224; C 1.577 0.939 2.339; C 0.550 2.013 2.015; O -0.267 1.736 1.056; O 0.497 3.049 2.686; C 2.861 0.444 0.283; C 2.353 1.450 -0.731; N 1.188 0.860 -1.453; C 0.325 1.875 -2.117; C -1.127 1.397 -2.184; O -1.496 0.565 -1.249; O -1.896 1.833 -3.037; C 1.597 -0.215 -2.417; C 1.163 -1.615 -2.006; O 0.391 -1.708 -0.959; O 1.520 -2.590 -2.663; H 3.271 -1.211 2.133; H 2.317 -2.040 0.893; H 1.174 0.400 3.207; H 2.534 1.393 2.631; H 3.251 -0.442 -0.234; H 3.685 0.874 0.869; H 3.157 1.703 -1.439; H 2.019 2.378 -0.253; H 0.325 2.787 -1.503; H 0.700 2.130 -3.118; H 2.687 -0.206 -2.557; H 1.147 -0.016 -3.399; O -1.341 -0.896 1.405; H -1.802 -1.660 1.025; H -0.745 -1.263 2.142", "forms_compared_with_outer_waters": {"about": "Each is from its own search, and as DFT left it. Their free energies are by ωB97M-V and the learned potential's vibrations, and are unsure by about 10 kJ/mol. ", "forms": [{"form": "[Ru(C₁₀H₁₂N₂O₈)(H₂O)]⁻", "spin": "doublet", "shape": "octahedral", "donors": {"amine N of C₁₀H₁₂N₂O₈": 2, "carboxyl O of C₁₀H₁₂N₂O₈": 3, "H₂O": 1}, "free_energy_kJ_per_mol": 0}, {"form": "[Ru(C₁₀H₁₂N₂O₈)]⁻", "spin": "doublet", "shape": "octahedral", "donors": {"carboxyl O of C₁₀H₁₂N₂O₈": 4, "amine N of C₁₀H₁₂N₂O₈": 2}, "free_energy_kJ_per_mol": 9}, {"form": "[Ru(C₁₀H₁₂N₂O₈)(H₂O)]⁻", "spin": "doublet", "shape": "capped octahedral", "donors": {"carboxyl O of C₁₀H₁₂N₂O₈": 4, "amine N of C₁₀H₁₂N₂O₈": 2, "H₂O": 1}, "free_energy_kJ_per_mol": 28}]}, "its_clusters_with_outer_waters": [{"hydrogen_bonds_given_to_the_outer_waters": 1, "hydrogen_bonds_taken_from_them": 8, "ωB97M-V_charge_on_them_e": -0.39, "B3LYP-D4_bonds_to_the_centre_Å": {"carboxyl O of C₁₀H₁₂N₂O₈": [2.004, 2.027, 2.04], "amine N of C₁₀H₁₂N₂O₈": [2.067, 2.157], "H₂O": [2.117]}, "ωB97M-V_chemical_potential_less_that_with_no_outer_waters_kJ_per_mol": -16.2}], "the_first_cluster's_B3LYP-D4_atoms_Å": "Ru 0.000 0.000 0.000; O 1.632 -1.925 4.077; C 1.073 -1.014 3.416; O -0.128 -0.651 3.564; C 1.989 -0.335 2.391; N 1.437 0.690 1.452; C 0.838 1.843 2.194; C -0.360 2.449 1.488; O -0.826 1.802 0.480; O -0.868 3.495 1.921; C 2.603 1.152 0.603; C 2.154 1.739 -0.720; N 1.302 0.735 -1.428; C 0.432 1.329 -2.480; C -0.855 0.521 -2.648; O -1.261 -0.122 -1.582; O -1.485 0.536 -3.700; C 2.105 -0.408 -1.975; C 1.851 -1.732 -1.273; O 0.913 -1.746 -0.369; O 2.493 -2.736 -1.575; H 2.810 0.129 2.964; H 2.431 -1.133 1.782; H 0.469 1.489 3.164; H 1.595 2.618 2.381; H 3.243 0.278 0.428; H 3.196 1.887 1.167; H 3.031 2.000 -1.332; H 1.555 2.647 -0.579; H 0.128 2.334 -2.154; H 0.962 1.420 -3.438; H 3.179 -0.182 -1.926; H 1.860 -0.555 -3.036; O -1.445 -0.765 1.345; H -1.793 -1.680 1.163; H -1.046 -0.762 2.258; O -2.050 -2.346 4.622; H -1.395 -1.670 4.331; H -1.510 -3.167 4.593; O -3.930 0.435 1.687; H -3.015 0.138 1.497; H -3.854 1.402 1.854; O -1.190 -4.225 -2.427; H -0.484 -3.849 -2.974; H -0.803 -4.280 -1.521; O -3.069 -2.267 -1.740; H -2.448 -2.954 -2.077; H -2.522 -1.453 -1.715; O 0.928 -5.465 2.233; H 0.470 -5.052 1.454; H 0.950 -6.418 2.060; O -3.637 3.209 2.067; H -2.675 3.382 1.946; H -4.065 3.668 1.329; O -0.291 -4.153 0.212; H 0.215 -3.319 0.079; H -1.158 -3.850 0.566; O -4.237 -2.112 2.935; H -4.233 -1.173 2.655; H -3.475 -2.194 3.561; O 0.057 -4.193 4.570; H 0.282 -4.724 3.774; H 0.615 -3.388 4.479; O 3.174 -3.813 2.666; H 2.723 -3.099 3.165; H 2.455 -4.456 2.484; O -2.714 -3.063 0.856; H -3.038 -2.781 -0.035; H -3.395 -2.822 1.531; O 4.412 -2.645 -3.604; H 3.968 -2.969 -4.402; H 3.720 -2.676 -2.907"}, {"species": "[Ru(C₁₀H₁₂N₂O₈)(H₂O)]²⁻", "spin": "singlet", "spins_tried": ["singlet"], "coordination_number": 6, "shape": "octahedral", "opposite_each_other": ["H₂O and amine N of C₁₀H₁₂N₂O₈", "amine N of C₁₀H₁₂N₂O₈ and carboxyl O of C₁₀H₁₂N₂O₈", "carboxyl O of C₁₀H₁₂N₂O₈ and carboxyl O of C₁₀H₁₂N₂O₈"], "bonds_to_the_centre": [{"donor": "amine N of C₁₀H₁₂N₂O₈", "B3LYP-D4_lengths_Å": [2.072, 2.156], "ωB97M-V_bond_orders": [0.41, 0.35]}, {"donor": "carboxyl O of C₁₀H₁₂N₂O₈", "B3LYP-D4_lengths_Å": [2.099, 2.107, 2.142], "ωB97M-V_bond_orders": [0.32, 0.32, 0.3]}, {"donor": "H₂O", "B3LYP-D4_lengths_Å": [2.195], "ωB97M-V_bond_orders": [0.25]}], "ωB97M-V_charges_e": {"Ru": 0.75, "C₁₀H₁₂N₂O₈": -2.79, "H₂O": 0.04}, "most_positive_proton": {"on": "O", "ωB97M-V_charge_e": 0.413, "B3LYP-D4_bond_length_Å": 0.968}, "ωB97M-V_levels_eV": {"highest filled": -7.169, "lowest empty": 0.933}, "ωB97M-V_dipole_D": 14.88, "ωB97M-V_SMD_solvation_energy_kJ_per_mol": -762.0, "B3LYP-D4_zero_point_energy_kJ_per_mol": 693.8, "symmetry_number": 0.5, "searched": {"relaxations by the learned potential": 720, "constitutions ranked by DFT": 58, "forms that DFT began to relax": 18}, "other_forms": [{"form": "[Ru(C₁₀H₁₂N₂O₈)]²⁻", "spin": "singlet", "shape": "octahedral", "donors": {"carboxyl O of C₁₀H₁₂N₂O₈": 4, "amine N of C₁₀H₁₂N₂O₈": 2}, "free_energy_above_it_with_no_outer_waters_kJ_per_mol": {"ωB97M-V": -12.3, "PBE0-D3(BJ)": -9.8, "r²SCAN-D4": -11.6, "LC-ωPBE-D3(BJ)": -14.0}}], "B3LYP-D4_harmonic_wavenumbers_cm⁻¹": "37 44 50 68 82 109 122 140 162 173 193 199 212 239 246 262 292 305 317 333 345 351 368 376 382 410 439 444 459 491 519 542 551 572 582 617 634 650 670 715 732 745 755 836 882 923 930 931 941 963 971 983 994 1002 1010 1040 1069 1086 1106 1121 1179 1232 1270 1283 1291 1296 1327 1330 1339 1350 1358 1380 1400 1401 1405 1406 1421 1435 1436 1449 1452 1468 1474 1579 1600 1604 1604 1618 2983 3033 3043 3054 3061 3062 3077 3110 3121 3125 3133 3134 3141 3806", "B3LYP-D4_atoms_Å": "Ru 0.000 0.000 0.000; O -1.412 -0.811 1.392; C -2.126 0.097 1.945; O -3.045 -0.128 2.758; C -1.848 1.546 1.519; N -0.443 1.715 1.075; C 0.478 1.817 2.251; C 1.534 0.715 2.335; O 1.492 -0.215 1.461; O 2.374 0.776 3.257; C -0.250 2.831 0.112; C 1.054 2.616 -0.635; N 1.131 1.275 -1.321; C 2.582 1.038 -1.556; C 3.062 -0.198 -2.331; O 2.286 -1.163 -2.597; O 4.275 -0.160 -2.653; C 0.392 1.312 -2.614; C -1.096 0.991 -2.498; O -1.477 0.348 -1.462; O -1.852 1.318 -3.436; H -2.107 2.243 2.331; H -2.508 1.757 0.665; H -0.107 1.776 3.181; H 0.991 2.789 2.249; H -1.110 2.845 -0.568; H -0.218 3.804 0.631; H 1.203 3.421 -1.373; H 1.891 2.665 0.073; H 3.068 0.992 -0.571; H 3.007 1.912 -2.080; H 0.529 2.282 -3.118; H 0.803 0.534 -3.270; O 0.391 -1.892 -1.042; H 1.138 -1.654 -1.675; H 0.754 -2.565 -0.448", "forms_compared_with_outer_waters": {"about": "Each is from its own search, and as DFT left it. Their free energies are by ωB97M-V and the learned potential's vibrations, and are unsure by about 10 kJ/mol. ", "forms": [{"form": "[Ru(C₁₀H₁₂N₂O₈)(H₂O)]²⁻", "spin": "singlet", "shape": "octahedral", "donors": {"carboxyl O of C₁₀H₁₂N₂O₈": 3, "amine N of C₁₀H₁₂N₂O₈": 2, "H₂O": 1}, "free_energy_kJ_per_mol": 0}, {"form": "[Ru(C₁₀H₁₂N₂O₈)]²⁻", "spin": "singlet", "shape": "octahedral", "donors": {"carboxyl O of C₁₀H₁₂N₂O₈": 4, "amine N of C₁₀H₁₂N₂O₈": 2}, "free_energy_kJ_per_mol": 28}]}, "its_clusters_with_outer_waters": [{"hydrogen_bonds_given_to_the_outer_waters": 1, "hydrogen_bonds_taken_from_them": 10, "ωB97M-V_charge_on_them_e": -0.59, "B3LYP-D4_bonds_to_the_centre_Å": {"amine N of C₁₀H₁₂N₂O₈": [2.073, 2.146], "carboxyl O of C₁₀H₁₂N₂O₈": [2.1, 2.104, 2.127], "H₂O": [2.181]}, "ωB97M-V_chemical_potential_less_that_with_no_outer_waters_kJ_per_mol": -43.0}], "the_first_cluster's_B3LYP-D4_atoms_Å": "Ru 0.000 0.000 0.000; O -1.187 -1.067 1.405; C -1.943 -0.295 2.096; O -2.813 -0.706 2.889; C -1.795 1.208 1.851; N -0.455 1.544 1.307; C 0.568 1.598 2.397; C 1.699 0.587 2.257; O 1.649 -0.234 1.279; O 2.618 0.600 3.103; C -0.447 2.769 0.460; C 0.782 2.750 -0.433; N 0.904 1.489 -1.255; C 2.343 1.382 -1.612; C 2.871 0.198 -2.429; O 2.110 -0.706 -2.883; O 4.117 0.222 -2.598; C 0.062 1.583 -2.478; C -1.387 1.179 -2.252; O -1.633 0.420 -1.258; O -2.257 1.562 -3.068; H -2.019 1.769 2.771; H -2.552 1.473 1.098; H 0.086 1.411 3.367; H 1.010 2.603 2.459; H -1.374 2.780 -0.126; H -0.433 3.681 1.080; H 0.781 3.630 -1.096; H 1.683 2.814 0.191; H 2.910 1.371 -0.672; H 2.650 2.292 -2.158; H 0.111 2.591 -2.917; H 0.452 0.874 -3.220; O 0.340 -1.725 -1.291; H 0.961 -1.373 -1.985; H 0.839 -2.446 -0.827; O 1.639 -3.714 0.007; H 2.390 -3.225 0.432; H 0.954 -3.784 0.713; O 3.618 -2.148 1.051; H 3.001 -1.382 1.119; H 4.167 -1.998 0.246; O -4.251 -2.528 1.275; H -3.661 -3.274 1.010; H -3.739 -2.013 1.935; O -3.851 -1.182 -1.123; H -3.088 -0.563 -1.044; H -4.008 -1.566 -0.227; O -1.985 -3.089 -1.993; H -1.156 -2.593 -1.802; H -2.700 -2.441 -1.798; O -1.636 3.227 -5.161; H -2.457 3.299 -5.670; H -1.858 2.625 -4.410; O -2.533 -4.521 0.340; H -2.303 -4.081 -0.514; H -1.766 -4.325 0.922; O -0.405 -3.589 1.865; H -0.285 -3.770 2.809; H -0.720 -2.649 1.800; O 2.547 2.382 5.181; H 2.581 1.735 4.433; H 3.305 2.153 5.739; O -4.934 0.944 -2.618; H -4.002 1.208 -2.801; H -4.813 0.155 -2.050; O 5.114 -2.042 -1.307; H 4.898 -1.196 -1.759; H 4.510 -2.674 -1.756; O 3.004 -3.377 -2.625; H 2.463 -3.649 -1.862; H 2.704 -2.460 -2.819"}], "notes_on_the_results": {"doubts": ["[Ru(C₁₀H₁₂N₂O₈)(H₂O)]⁻: In a cluster with outer waters: It has an imaginary wavenumber of 103i cm⁻¹, which was counted as real, so it may not be a minimum."]}, "run_times": ["a search by a learned potential (OrbMol-v2, with a cheap continuum), with single points by B3LYP-D4 in C-PCM water in PySCF, 2 runs (45 to 48 atoms): 1,566 to 2,052 s each on 16 vCPUs (AMD EPYC).", "relaxation of the likeliest forms by B3LYP-D4 in C-PCM water, in PySCF, 3 runs (39 atoms): 3,253 to 3,450 s each on 32 vCPUs (AMD EPYC).", "a search by a learned potential (OrbMol-v2, with a cheap continuum), with single points and forces by B3LYP-D4 in C-PCM water in PySCF, 3 runs (45 to 48 atoms): 3,004 to 3,898 s each on 16 vCPUs (AMD EPYC, Intel Xeon).", "a search by a learned potential (OrbMol-v2, with a cheap continuum and a closed-shell stand-in for the centre), with single points by B3LYP-D4 in C-PCM water in PySCF (45 atoms): 1,445 s on 16 vCPUs (AMD EPYC).", "a search by a learned potential (OrbMol-v2, with a cheap continuum and a closed-shell stand-in for the centre), with single points and forces by B3LYP-D4 in C-PCM water in PySCF, 3 runs (45 to 48 atoms): 3,115 to 4,695 s each on 16 vCPUs (AMD EPYC).", "a search by a learned potential (OrbMol-v2, with a cheap continuum), with single points by B3LYP-D4 in C-PCM water in PySCF (3 atoms): 18 s on 8 vCPUs (AMD EPYC).", "relaxation of the likeliest forms by B3LYP-D4 in C-PCM water, in PySCF (3 atoms): 17 s on 4 vCPUs (AMD EPYC).", "vibrations by B3LYP-D4 in C-PCM water, in PySCF, 2 runs (2 to 3 atoms): 5 to 7 s each on 4 vCPUs (AMD EPYC).", "def2-TZVPD single points in PySCF, in four functionals in SMD water, and in ωB97M-V also in C-PCM and a vacuum, 2 runs (2 to 3 atoms): 5 to 11 s each on 4 vCPUs (AMD EPYC).", "def2-TZVPD single points in PySCF, in four functionals in SMD water, and in ωB97M-V also in C-PCM and a vacuum, 10 runs (33 to 39 atoms): 1,021 to 2,172 s each on 16 vCPUs (AMD EPYC, Intel Xeon).", "vibrations by B3LYP-D4 in C-PCM water, in PySCF, 8 runs (33 to 39 atoms): 966 to 2,208 s each on 32 vCPUs (AMD EPYC, Intel Xeon).", "a search for forms with more bound waters by a learned potential (OrbMol-v2, with a cheap continuum), with single points by B3LYP-D4 in C-PCM water in PySCF, 2 runs (36 atoms): 122 to 330 s each on 16 vCPUs (AMD EPYC).", "a search of outer waters by a learned potential (OrbMol-v2, with a cheap continuum), 5 runs (69 to 72 atoms): 1,307 to 2,398 s each on 32 vCPUs (AMD EPYC, Intel Xeon).", "relaxation with outer waters by B3LYP-D4 in C-PCM water, in PySCF, 10 runs (69 to 72 atoms): 1,526 to 8,197 s each on 32 vCPUs (AMD EPYC).", "a search of outer waters by a learned potential (OrbMol-v2, with a cheap continuum), with a closed-shell stand-in for the centre, 5 runs (69 to 72 atoms): 1,296 to 2,457 s each on 32 vCPUs (AMD EPYC, Intel Xeon).", "def2-TZVPD single points in PySCF, in three functionals in SMD water, 5 runs (69 to 72 atoms): 1,950 to 2,230 s each on 60 vCPUs (AMD EPYC, Intel Xeon).", "vibrations with outer waters by B3LYP-D4 in C-PCM water, in PySCF, 15 runs (72 atoms): 2,859 to 5,762 s each on 32 vCPUs (AMD EPYC, Intel Xeon).", "relaxation of the likeliest forms by B3LYP-D4 in C-PCM water, in PySCF, 2 runs (39 to 42 atoms): 1,591 to 2,058 s each on 16 vCPUs (AMD EPYC, Intel Xeon).", "relaxation by B3LYP-D4 in C-PCM water, in PySCF (2 atoms): 17 s on 4 vCPUs (AMD EPYC)."]}